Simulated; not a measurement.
{"property": "XPS core-level shifts at a defect", "host": "wurtzite GaN", "formula": "GaN", "space_group": "P6_3mc", "defect": "Ge on a site of Ga next to a vacancy of N", "symbol": "Ge_Ga–v_N(0)", "charge": 0, "series": ["Core-level shifts of Ge in wurtzite GaN", "Core-level shifts of the host's atoms around a guest on a site of Ga next to a vacancy of N in wurtzite GaN"], "method": "Every value is calculated by DFT, and not measured, in the plane-wave PAW program VASP 6.6.1. The cell has 156 sites, on a lattice from r²SCAN in our DFT code, with one mean-value k-point, a cutoff of 410 eV, a finer grid for the density than usual and the PAW files Ga_d_GW, Ge_d_GW and N. The start is the lowest state of this charge in an earlier search of many sites, shapes and spins, in r²SCAN and HSE06. Its relaxation is in the meta-GGA r²SCAN, as a closed shell. That state's bonds, charges and core levels are used to choose at most three atoms, within 5.5 Å of the defect. On that structure, r²SCAN, the screened hybrid HSE06 and the GGA PBEsol give each one's binding energy as the difference of two total energies (ΔSCF), without and with a whole core hole. Its electron leaves the cell, the valence electrons relax, and the atoms and the other core electrons are held. The hole has no spin, and there is no spin–orbit coupling. Such an energy holds a constant of the PAW file, so only its shift is given, from a reference in the same supercell. Our own code aligns each cell with the perfect one by its far atoms' core levels, and takes out the potential of a charged defect's images, as Kumagai and Oba's point charges (Phys. Rev. B 89, 195205) in the crystal's calculated static permittivity. Bader charges are from critic2, with the smooth valence density summed in the whole density's basins, so they can differ from all-electron ones. The warm-ups start from neutral atoms' density, which in a charged cell draws a harmless warning from VASP's mixer (BRMIX).", "definitions": "A positive shift is to a higher binding energy. It's that between two peaks of one sample, with one Fermi level, in the limit of few defects. A defect that moves the Fermi level also moves all the peaks together, which isn't counted. A charged defect's own potential is counted, with no screening by free carriers or by a nearby defect of the other sign. The initial-state part is from the Kohn–Sham core level in the ground state, and the screening part is the rest, which is negative where the electrons screen the hole better than at the reference. The final state is the one that an SCF with a closed shell reached, and there are no satellites, widths or intensities. Few atoms lie beside a dilute defect, so a shift doesn't show that its peak could be seen. A small v is a vacancy.", "lab_check": "This method missed its lab check, whose mark was a mean miss of 25%. On 36 shifts of a host's atom with one or two known bonds changed, r²SCAN's mean miss was 0.63 eV, or 56% of the measured shifts' mean size (59% in HSE06 and 52% in PBEsol). Of the 34 that were measured at 0.3 eV or more, it gave 33 the right sign and 1 almost no shift, but it gave the smaller shift of Si–H in silicon the wrong sign. All are lines of O, C, Si, Ge or As, so no metal's line was checked, and none was measured at a lone defect in a bulk crystal. They are of the same bond at a surface, at an interface or in a film, where its strain, screening and charge differ. Our shift was too large in 13 of the 14 where our defect was charged (mostly O–H), and too small in 15 of the 22 where it was neutral. On 6 shifts between two forms of a guest, mostly in heavily doped or implanted samples, r²SCAN's mean miss was 2.55 eV (89%), with every sign right. Most of that miss is from two shifts in SiO₂ between forms of opposite charge, which it made about 2.5 times too large.", "known_error": "In our tests in r²SCAN, a cell about twice as large moved 35 shifts at 16 charged defects by a mean 0.02 eV (1.5% of their mean size) and at most 0.08, and 12 shifts at 6 neutral ones by a mean 0.04 eV (6%) and at most 0.15, at a deep defect in silicon. A cutoff of 600 eV with harder PAW files for the light elements moved 20 shifts by a mean 0.01 eV (0.7%). Like atoms' core levels in the perfect cells differ by up to 0.04 eV, and mostly by under 0.01, so a shift of under 0.1 eV means little. Searching 61 defects again, with three times the random moves, found a lower state at 7 of their 183 stable charges (4%).", "notes": ["Any electrons in the empty site are counted in its neighbours' Bader charges, and can be shared out unevenly among like atoms, so only their sum is reliable."], "lines": [{"line": "Ge 2p", "atom": "Ge1", "which": "the defect's own Ge", "neighbours_in_r²SCAN": "3 N at 1.98 Å", "Bader_charge_in_r²SCAN_e": 1.01, "against": "the line of Ge_Ga(+1) in the same crystal", "shift_eV": {"r²SCAN": -2.01, "HSE06": -2.03, "PBEsol": -1.93}, "agreement_between_methods": "The three methods agree on the sign. They span 0.10 eV, or 5% of their mean size.", "parts_in_r²SCAN_eV": {"initial_state": -1.78, "screening": -0.23}, "alignment_and_images_included_in_r²SCAN_eV": -0.37, "reference_sites_in_r²SCAN": [{"neighbours": "4 N at 1.88 to 1.89 Å", "Bader_charge_e": 2.03}]}, {"line": "N 1s", "atom": "N7", "which": "the N whose bonds the defect changes most, or one of several such, which is on or near a site of its own, 2.0 Å from the nearest part of the defect", "neighbours_in_r²SCAN": "3 Ga at 1.93 to 1.96 Å and 1 Ge at 1.98 Å", "Bader_charge_in_r²SCAN_e": -1.6, "against": "the line of N in the perfect crystal", "shift_eV": {"r²SCAN": -0.16, "HSE06": -0.16, "PBEsol": -0.17}, "agreement_between_methods": "The three methods agree on the sign. They span 0.01 eV, or 6% of their mean size.", "parts_in_r²SCAN_eV": {"initial_state": 0.02, "screening": -0.18}, "alignment_and_images_included_in_r²SCAN_eV": -0.05, "reference_sites_in_r²SCAN": [{"neighbours": "4 Ga at 1.95 Å", "Bader_charge_e": -1.61}]}, {"line": "Ga 2p", "atom": "Ga4", "which": "the Ga whose bonds the defect changes most, or one of several such, which is on or near a site of its own, 1.8 Å from the nearest part of the defect", "neighbours_in_r²SCAN": "3 N at 1.96 to 1.98 Å", "Bader_charge_in_r²SCAN_e": 1.21, "against": "the line of Ga in the perfect crystal", "shift_eV": {"r²SCAN": -0.15, "HSE06": -0.13, "PBEsol": -0.15}, "agreement_between_methods": "The three methods agree on the sign. They span 0.02 eV, or 14% of their mean size.", "parts_in_r²SCAN_eV": {"initial_state": 0.36, "screening": -0.51}, "alignment_and_images_included_in_r²SCAN_eV": -0.05, "reference_sites_in_r²SCAN": [{"neighbours": "4 N at 1.95 Å", "Bader_charge_e": 1.61}]}], "structure_in_r²SCAN": {"shape": "One Ge lies on a 4-fold site of Ga, with 3 N at 1.98 Å. A 4-fold site of N is empty, 1.90 Å from the Ge.", "largest_force_eV_per_Å": 0.02, "triplet_above_the_closed_shell_at_this_structure_and_k_point_eV": 0.92, "nearest_and_most_shifted_atoms": {"columns": "atom, x, y and z (Å from the defect's middle), Bader charge (e), and initial-state shift (eV; Ga 2p, Ge 2p and N 1s) from its own site in the perfect crystal, or for one of the defect's own atoms from its reference", "rows": ["Ge1 -0.004 -0.003 -0.949 +1.01 -1.78", "Ga2 -1.454 -0.838 1.666 +1.22 +0.36", "Ga3 1.464 -0.838 1.675 +1.22 +0.35", "Ga4 0.003 1.690 1.676 +1.21 +0.36", "N5 -1.576 -0.909 -1.740 -1.60 +0.01", "N6 1.576 -0.906 -1.733 -1.60 +0.02", "N7 0.002 1.819 -1.733 -1.60 +0.02", "N8 3.103 -0.005 0.953 -1.59 +0.17", "N9 -3.098 -0.008 0.948 -1.59 +0.17", "N10 -1.556 -2.678 0.948 -1.59 +0.16", "N11 1.564 -2.678 0.954 -1.59 +0.15", "N12 -1.539 2.696 0.949 -1.59 +0.16", "N13 1.547 2.696 0.955 -1.59 +0.16", "Ga14 -1.577 -2.725 -1.015 +1.61 +0.06", "Ga15 -3.150 -0.002 -1.014 +1.61 +0.06", "Ga16 1.579 -2.723 -1.008 +1.61 +0.06"]}, "references": {"Ge_Ga(+1)": "One Ge lies on a 4-fold site of Ga, with 4 N at 1.88 to 1.89 Å."}, "primitive_cell_Å": ["3.1839 0.0000 0.0000", "-1.5920 2.7574 0.0000", "0.0000 0.0000 5.1846"], "supercell_matrix": [[3, -1, 1], [-2, -3, 2], [1, -2, -2]], "nearest_image_Å": 12.6}, "run_times": ["r²SCAN relaxation in VASP, with core levels and a triplet's single point, 2 runs (155 to 156 atoms): 1,156 to 1,976 s each on 16 vCPUs (AMD EPYC).", "r²SCAN relaxation of the perfect cell in VASP, with core levels (156 atoms): 701 s on 16 vCPUs (AMD EPYC).", "r²SCAN single point in VASP, and its Bader charges in critic2, 3 runs (155 to 156 atoms): 605 to 839 s each on 16 vCPUs (AMD EPYC).", "r²SCAN single points without a core hole and with each, in VASP, from a semilocal warm-up, 4 runs (155 to 156 atoms): 970 to 1,822 s each on 16 vCPUs (AMD EPYC).", "HSE06 single point without a core hole, in VASP, from a semilocal warm-up, 3 runs (155 to 156 atoms): 1,651 to 3,015 s each on 16 vCPUs (AMD EPYC, Intel Xeon).", "HSE06 single point with a core hole, in VASP, from a semilocal warm-up, 6 runs (155 to 156 atoms): 1,786 to 3,143 s each on 16 vCPUs (AMD EPYC, Intel Xeon).", "PBEsol single points without a core hole and with each, in VASP, from a semilocal warm-up, 4 runs (155 to 156 atoms): 486 to 1,143 s each on 16 vCPUs (AMD EPYC).", "PBEsol single point without a core hole, in VASP, from a semilocal warm-up (156 atoms): 181 s on 16 vCPUs (Intel Xeon)."]}